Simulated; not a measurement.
{"formula": "In2ClF", "space_group": "P2_1/m", "property": "electric field gradients and quadrupole couplings", "method": {"name": "r²SCAN+rVV10", "program": "dft", "known_error": "In our tests on 74 crystals, 83 quadrupole couplings of various elements lay typically 10% from the measured ones, and within 25% four times in five, though small ones can be far off."}, "notes": ["The gradients are for atoms at rest. Vzz is the tensor's principal value of largest size. A coupling is the size of eQVzz/h, for the isotope's tabulated quadrupole moment Q (Stone, IAEA, INDC(NDS)-0833, 2021). A site's number counts its element's sites in the structure's order.", "Spin–orbit coupling is left out, which can move the gradients at and beside In. In our tests it moved some heavy elements' by next to nothing, and Bi's in Bi₂Se₃ by over half."], "caution": "Some of these results are doubtful; see the notes after them.", "structure": {"cell": {"a": 6.403, "b": 3.94, "c": 7.513, "beta": 93.86}, "sites": [["In", "2e", 0.0532, 0.25, 0.1883], ["In", "2e", 0.3838, 0.25, 0.7822], ["Cl", "2e", 0.7719, 0.25, 0.5865], ["F", "2e", 0.4064, 0.25, 0.1141]], "relaxed_in": "r²SCAN+rVV10", "starting_structure": "a calculated one from the Alexandria database"}, "values": {"sites": {"In1": {"Vzz_1e21_V_per_m2": -7.78, "asymmetry": 0.47, "isotope": "115In", "quadrupole_coupling_size_MHz": 145, "highest_NQR_line_MHz": 23.8}, "In2": {"Vzz_1e21_V_per_m2": -4.37, "asymmetry": 0.0, "isotope": "115In", "quadrupole_coupling_size_MHz": 81.5, "highest_NQR_line_MHz": 13.6}, "Cl": {"Vzz_1e21_V_per_m2": -2.78, "asymmetry": 0.03, "Vzz_axis": "towards a neighbouring In", "isotope": "35Cl", "quadrupole_coupling_size_MHz": 5.48, "highest_NQR_line_MHz": 2.74}, "F": {"Vzz_1e21_V_per_m2": -1.5, "asymmetry": 0.88}}}, "ground_state": {"method": "r²SCAN+rVV10", "program": "dft", "energy_above_hull_meV_per_atom": 41, "magnetic_order": "none"}, "notes_on_the_results": {"notes": ["By Löwdin's projections, Cl's p orbital along the axis of Vzz holds 1.83 electrons, and the two across it 1.78 each on average. These counts move charge from anions to cations, so they compare only between sites with like neighbours, and to about 0.03 electron. In our tests an imbalance of under 0.2 electron followed the gradient poorly.", "Where the asymmetry is near 1, Vzz's sign and axis say little.", "The remaining notes are on the crystal's structure and ground state.", "In r²SCAN+rVV10, a gap as narrow as this crystal's is often half the real one, or less."]}, "run_times": {"this_property": ["r²SCAN+rVV10 single point with electric field gradients (8 atoms, 210 k-points): 24 s on 4 vCPUs (Intel Xeon).", "r²SCAN+rVV10 single point (8 atoms, 210 k-points): 29 s on 4 vCPUs (Intel Xeon).", "Together these used 3.5 vCPU-minutes."]}}